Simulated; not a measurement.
{"formula": "Co3Ni", "space_group": "P2_1/m", "property": "orbital make-up of the electronic states", "method": {"name": "r²SCAN, with Löwdin's projections of the states", "program": "our DFT code", "known_error": "In our tests on 61 crystals, our DFT code and VASP agreed within 0.05 eV on a centre and 1 point on a share nine times in ten, but another choice of orbitals often changes a share by 10 to 60% of itself, and typically moves a centre by 0.1 eV, or by 0.3 for an early metal's d and 0.7 for a metal's p."}, "notes": ["Our DFT code projects the states on free atoms' orbitals, made orthogonal by Löwdin's method, and our own script averages over energy, so counts and shares are approximate.", "A shell's centre is the mean energy of the middle 80% of its filled states, over all its element's atoms, and its marks are the means around their 10% and 90% points. Its count includes its share of the bonds, so a formally empty shell has one too.", "Energies are from the Fermi level, and states are counted down to −12 eV. A shell may have gaps between its marks, so its centre is a mean and needn't be a level. Weight in a distant band can pull a mark far out, and the centre too.", "Densities of states are of both spins, and are converged to about 5%, except beside narrow peaks and in dips. Those at the Fermi level are averaged over about 0.1 eV, so beside a steep edge they take in its tail.", "The rest of the states lies in shells that aren't named, such as most elements' outer s, or in no orbital, as between the atoms. Most metals' empty p shells aren't projected on, so their neighbours' counts and shares take in part of that weight.", "The remaining notes are on the crystal's structure and ground state.", "r²SCAN puts the magnetic metals Cr, Fe and Co too low in energy beside many of their compounds, so one that has been made can seem unstable, most of all where that element is among its competing phases.", "r²SCAN can give a metal moments that are too large, or that the real one lacks, and can choose the wrong order."], "caution": "The crystal's structure or ground state is in some doubt; see the notes after the results.", "values": {"filled_shells": {"Co 3d": {"electrons_per_atom": 7.8, "centre_eV": -2.76, "lower_mark_eV": -4.9, "upper_mark_eV": -0.9}, "Ni 3d": {"electrons_per_atom": 8.8, "centre_eV": -2.42, "lower_mark_eV": -4.5, "upper_mark_eV": -0.9}}, "states_at_the_fermi_level_per_eV_per_atom": 0.62, "mean_states_per_eV_per_atom_in_ranges_from_the_fermi_level": {"−1.5 to 0 eV": 1.44, "−0.3 to 0 eV": 0.78, "0 to 0.3 eV": 0.53, "0 to 1.5 eV": 1.07}, "shares_at_the_fermi_level_percent": {"Co 3d": 65, "Ni 3d": 20, "the rest": 15}, "states_at_the_fermi_level_per_eV_per_atom_of_its_element": {"Co 3d": 0.54, "Ni 3d": 0.49}}, "structure": {"cell": {"a": 4.282, "b": 3.986, "c": 4.966, "beta": 90.17}, "sites": [["Co", "2e", 0.0794, 0.25, 0.1249], ["Co", "2e", 0.5824, 0.25, 0.3758], ["Co", "2e", 0.5836, 0.25, 0.8744], ["Ni", "2e", 0.0811, 0.25, 0.6226]], "relaxed_in": "r²SCAN", "starting_structure": "a calculated one from the Alexandria database"}, "ground_state": {"method": "r²SCAN", "program": "our DFT code", "energy_above_hull_meV_per_atom": 21, "magnetic_order": "ferromagnetic"}, "notes_on_the_results": {"notes": ["Within 1.5 eV of the Fermi level the density of states, per eV and atom and averaged over about 0.1 eV, is highest (3.26) at −1.40 eV. It stays above half of that from −1.93 to −1.18 eV, which reaches beyond those 1.5 eV. Within 1.5 eV of the Fermi level it is lowest (0.49) at +0.15 eV.", "The remaining notes are on the crystal's structure and ground state.", "The crystal lies 21 meV per atom above another structure of this formula, one from the Materials Project in space group P6_3/mmc."]}, "run_times": {"this_property": ["Our DFT code, r²SCAN single point with density of states (8 atoms, 504 k-points, 3,315-point k-mesh for the density of states, spin-polarised): 79 s on 16 vCPUs (AMD EPYC)."]}}